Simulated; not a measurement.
{"formula": "MnNb3O6", "space_group": "C2/m", "property": "magnetic ordering temperature, exchange couplings and magnons", "method": {"name": "r²SCAN+U (U = 1.7 eV on Mn) fit to collinear orders' energies, with a classical Monte Carlo", "program": "The DFT code and UppASD 6.0.2", "known_error": "On oxides and fluorides with a U it was mostly too low, and came within a quarter of the measured ordering temperature for 7 of 9 in our first test but only 1 of 11 in a second, where it gave 0.1 to 2 times the measured one, and it was far too high for a ferromagnetic iodide."}, "notes": ["These values belong to the calculated collinear order, which may well not be the real one, and another order would have others.", "The couplings are from the energies of collinear orders, with the relaxed crystal held. 17 runs were made, in cells of up to 80 atoms. The k-meshes have 24 to 45 points.", "The Curie–Weiss temperature is much rougher than an ordering temperature, and can have the wrong sign where couplings compete.", "With the same couplings, quantum spins S would have mean-field and Curie–Weiss temperatures (S + 1)/S times as large as these classical ones.", "With a U the couplings and magnons may still be too strong. Classical spins order too low, which can hide that in the temperature.", "The remaining notes are on the crystal's structure and ground state.", "In our tests on oxides of divalent Mn or Ni, the gap in r²SCAN with a U was mostly too narrow, by up to 1.8 eV.", "r²SCAN+U can choose the wrong magnetic order, or give one to a crystal that really has none."], "caution": "Some of these results are doubtful; see the notes after them.", "structure": {"cell": {"a": 9.661, "b": 10.153, "c": 6.562, "beta": 132.7}, "sites": [["Mn", "4i", 0.0187, 0, 0.2667], ["Nb", "4i", 0.4994, 0, 0.1965], ["Nb", "8j", 0.2219, 0.276, 0.2205], ["O", "4g", 0, 0.1497, 0], ["O", "4h", 0, 0.1464, 0.5], ["O", "8j", 0.1922, 0.3639, 0.9158], ["O", "8j", 0.198, 0.3663, 0.4728]], "relaxed_in": "r²SCAN+U (U = 1.7 eV on Mn)", "starting_structure": "a measured one from the Crystallography Open Database"}, "values": {"neel_temperature_K": null}, "ground_state": {"method": "r²SCAN+U", "program": "dft", "energy_above_hull_meV_per_atom": 21, "magnetic_order": "antiferromagnetic"}, "notes_on_the_results": {"notes": ["The fit is too poor for any of the figures below to be given as a value. Such a misfit comes from couplings of more than two spins, from orbitals that are filled differently in different orders, or from longer couplings than could be fitted.", "They are fitted to E = −Σ J e·e over pairs of unit vectors, so a positive J favours parallel spins. There are 7 couplings, out to 7.0 Å, which take in those of longer bonds. Of the couplings, 6 are too small to tell from none, and taken as none. The fit misses the energies by 14 meV per spin, where those energies span 47 meV per spin. The spins are Mn 4.0 μB, by the orders' net moments.", "The chief couplings in meV, each with the first atom's number of such neighbours: Mn–Mn −2.76 (4 at 7.01 Å).", "All of one atom's couplings add up to: Mn −11.0 meV.", "Cooled in UppASD, the model ends in a spiral or canted state, 11 meV per spin below this order. In that state the Mn–Mn pairs at 7.01 Å that are parallel in this order have a mean cosine of −1.00. The gain is under twice what the fit misses its own energies by, so it doesn't show which state is really lower.", "In a classical Monte Carlo (UppASD) the cooled state orders at 19 K, against 43 K in mean field. That state isn't the collinear order that was calculated. In one direction its order has next to no stiffness, since its layers or chains are hardly coupled or since couplings cancel, and a lone layer or chain of such spins never quite orders. So the Monte Carlo's figure is only an estimate: the temperature at which the order spreads across the finite sample that was simulated, or across one of its layers. Whether and where the real crystal orders would depend on its anisotropy and on quantum fluctuations, which are left out. The Curie–Weiss temperature is −43 K.", "The remaining notes are on the crystal's structure and ground state.", "The crystal's relaxation began in space group Immm with 20 atoms in the primitive cell, and didn't keep that symmetry."]}, "run_times": {"this_property": ["r²SCAN+U single point, 17 runs (spin-polarised): from 16 s to 2.8 min (both of those: 40 atoms, 45 k-points) on 16 vCPUs (AMD EPYC), summing to 19 min.", "UppASD, classical Heisenberg Monte Carlo temperature scan with the model's ground state (4 spins and 8 couplings per cell, supercells of some thousands of spins): 76 s on 16 vCPUs (AMD EPYC).", "Together these used 5.4 vCPU-hours."]}}